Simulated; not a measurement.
{"formula": "ScGaO3", "space_group": "P6_3cm", "property": "Bader charges", "method": {"name": "r²SCAN, with Bader's analysis of the density", "program": "our DFT code", "known_error": "In our tests on over 100 crystals, our DFT code's and VASP's mean charges of an element differed by 0.01 e in the median, and by about 0.3 e at most, in perchlorates, where our DFT code's match a calculation with all the electrons."}, "notes": ["A Bader charge is not an oxidation state: in a salt it's usually smaller, and in an alloy it also counts how the atoms share the space.", "Our own script averages the atoms' charges, and gives any maximum of the density on a bond between two like atoms of a non-metal or metalloid to those atoms.", "The remaining notes are on the crystal's structure and ground state.", "The gap in r²SCAN is typically 20 to 30% too narrow, by our tests."], "caution": "The crystal's structure or ground state is in some doubt; see the notes after the results.", "values": {"mean_charges_e": {"Sc": 2.12, "Ga": 1.97, "O": -1.37}, "mean_basin_volumes_Å3": {"Sc": 8.3, "Ga": 7.9, "O": 12.7}}, "structure": {"cell": {"a": 5.719, "c": 11.507}, "sites": [["Sc", "2a", 0, 0, 0], ["Sc", "4b", "1/3", "2/3", 0.0386], ["Ga", "6c", 0.3339, 0, 0.2731], ["O", "2a", 0, 0, 0.2988], ["O", "4b", "1/3", "2/3", 0.2519], ["O", "6c", 0.306, 0, 0.106], ["O", "6c", 0.3611, 0, 0.438]], "relaxed_in": "r²SCAN", "starting_structure": "a calculated one from the Materials Project"}, "ground_state": {"method": "r²SCAN", "program": "our DFT code", "energy_above_hull_meV_per_atom": 0, "magnetic_order": "none"}, "notes_on_the_results": {"notes": ["The remaining notes are on the crystal's structure and ground state.", "Only estimates put some other structures of this formula higher, so one may still be lower. They rest partly on a stored DFT result in VASP's r²SCAN, shifted by a fit to the scale of our DFT code's r²SCAN, and partly on a structure that a learned potential relaxed, and DFT didn't."]}, "run_times": {"this_property": ["Our DFT code, r²SCAN single point with Bader charges (30 atoms, 196 k-points): 16 s on 16 vCPUs (AMD EPYC)."]}}